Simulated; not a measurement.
{"fragment": "SiCl2N(C(CH3)(NCH3))(CH3)", "formula": "SiC4H9N2Cl2", "face": "NiSi(010)", "about": "Part of a network of reactions for the thermal atomic layer deposition of NiSi on itself. The slab was cut from the crystal at rev-vdW-DF2's lattice (a = 5.156, b = 3.364, c = 5.600 Å), and is 6.7 Å thick, with its lowest 40% of atoms held and Ni and Si outermost. In rev-vdW-DF2 its surface energy is 16% above that of the lowest face that was tried, (111), at chemical potentials midway between those of the film's equilibria with its two neighbouring solids. In rev-vdW-DF2's tests of this slab with Cl, CO and an adatom, a finer k-mesh than the energies' moved an energy of adsorption by up to 0.01 eV (0.9%), a wider cell (where the site was the same) by 0.05 eV (3.9%), and more held layers by 0.03 eV (2.3%), where the percentages are of those energies' mean size. Large adsorbates in the wide cell also shift the top atoms sideways, by up to 0.5 Å, which those tests don't cover. ", "method": "Plane-wave PAW DFT. rev-vdW-DF2 made the structures and vibrations, from starts that learned potentials proposed, and r²SCAN+rVV10, optB88-vdW and RPBE are single points on those structures. optB88-vdW is close kin to rev-vdW-DF2, so their agreement shows little, and RPBE has no dispersion, so it binds large fragments too weakly. A star marks what is adsorbed. Each fragment is alone in its cell on a clean face, where a film that grows is crowded and rough. Energies are electronic, with no zero-point energy unless they say so. The slab is Ni40Si40, with its lowest 32 atoms held, in a cell of 1.16 nm² by 25 Å, with a dipole correction. Its k-mesh is 2×2 shifted for structures and 3×3 shifted for energies, which are extrapolated from a Gaussian smearing of 0.2 eV. Each energy had a search for lower electronic states. rev-vdW-DF2's also tested for a magnet, and the other methods have spin only where it found one. Free molecules and solids were relaxed in rev-vdW-DF2 too, in cells and meshes of their own, and each method has one cutoff for them and the slab. Atoms count as bonded within 1.22 times the sum of their covalent radii plus 0.1 Å, and hollows of different stacking aren't told apart. Wavenumbers are with the slab held still, so by the reduced mass the stretch of a bond to one of its atoms is too low, by up to about half where that atom is much the lighter.", "search": "The learned potential PET-MAD relaxed 112 starts, which were made by docking it at random sites. It then tried 96 changes to the lowest. Another learned potential relaxed 144 more starts. DFT relaxed 5 of the proposed structures.", "known_errors": ["Against 9 binding energies of H, O and small molecules on Ru, Rh and Ir, derived from measurements, the mean absolute error was 0.33 eV (29% of the mean size) in rev-vdW-DF2, 0.49 (43%) in r²SCAN+rVV10, 0.33 (29%) in optB88-vdW and 0.29 (25%) in RPBE. In rev-vdW-DF2, all of them were too strong. RPBE's error is mostly that of NH₃ and two alkanes, which it binds too weakly or not at all. In rev-vdW-DF2, 7 differences between them of over 0.2 eV (0.61 on average) were 25% off, and 100% had the right sign. So rev-vdW-DF2 missed our pass mark (0.2 eV and 25%, with differences under 50% off and 85% right in sign). Trends between faces are barely tested. No measured case had a halogen, a precursor or a large ligand, or was on Mo or a compound.", "A random 75 early fragments were searched again, about three times as hard and from another seed. In rev-vdW-DF2 that found a state over 0.1 eV lower (3% of a mean formation energy) in 6 of them, by at most 0.8 eV. The larger ones among them had had about 50 to 65 starts on PET-MAD, where later ones have 112."], "first_starts_that_became_something_else_on_PET-MAD": {"SiClN(C(CH3)(NCH3))(CH3)* + Cl*": 17, "[CH3][N]1[C]2([CH3])[N]([CH3])[Si]12[Cl]* + Cl*": 3, "[CH3][N]1[C]2([CH3])[N]([CH3])[Si]12([Cl])[Cl]*": 2, "cyclo[C(CH3)N(CH3)SiCl2N(CH3)]*": 2, "others": 9}, "formation_energy_eV": {"reaction": "4 CH4(g) + 2 NH3(g) + SiH4(g) + 2 HCl(g) → SiCl2N(C(CH3)(NCH3))(CH3)* + 9.5 H2(g)", "rev-vdW-DF2": -0.07, "r²SCAN+rVV10": 0.11, "optB88-vdW": -0.21, "RPBE": 3.23, "range": "3.44 eV, 380% of their mean size (0.32 eV without RPBE)", "signs": "differ"}, "in_rev-vdW-DF2": {"bonded": "N to 1 Si; C to 1 Si; N to 1 Ni; Si to 2 Ni", "bonds_to_the_slab_Å": {"N5–Si(s)": [1.75], "C6–Si(s)": [1.98], "N11–Ni(s)": [2.17], "Si16–Ni(s)": [2.22, 2.64]}, "own_bonds_Å": {"C1–N5": 1.48, "N5–C6": 1.46, "C6–C7": 1.53, "C6–N11": 1.54, "N11–C12": 1.47, "N11–Si16": 1.81, "Si16–Cl17": 2.13, "Si16–Cl18": 2.11}, "bader_charge_e": -1.38, "bader_charges_e": {"C1": 0.31, "N5": -1.4, "C6": 0.02, "C7": 0.01, "N11": -1.33, "C12": 0.31, "Si16": 2.05, "Cl17": -0.73, "Cl18": -0.74}, "work_function_eV": {"clean": 5.01, "with_it": 4.69}, "d_band_centre_of_the_bonded_atoms_when_clean_eV": -1.77, "largest_move_of_a_slab_atom_Å": 0.26, "poses_and_their_eV_above_it_on_the_structures_mesh": [["N to 1 Si; C to 1 Si; N to 1 Ni; Si to 2 Ni", 0.0], ["N to 1 Si; C to 1 Si; Si to 1 Si; Cl to 1 Ni", 0.06], ["N to 1 Si; C to 1 Si; N to 1 Ni; Si to 1 Ni and 1 Si; Cl to 1 Ni", 0.11], ["N to 1 Si; C to 1 Si; Si to 2 Ni; Cl to 1 Ni", 0.21]], "structure_Å": "C1 0.00 0.00 2.75; H2 -0.60 0.08 3.66; H3 0.84 -0.69 2.93; H4 0.42 0.99 2.53; N5 -0.83 -0.41 1.60; C6 -1.71 -1.56 1.76; C7 -1.14 -2.56 2.77; H8 -0.08 -2.76 2.52; H9 -1.19 -2.19 3.81; H10 -1.67 -3.51 2.74; N11 -3.14 -1.09 2.10; C12 -3.21 -0.04 3.14; H13 -2.86 -0.42 4.11; H14 -4.25 0.28 3.25; H15 -2.61 0.82 2.83; Si16 -4.40 -2.37 1.98; Cl17 -6.20 -1.45 2.65; Cl18 -4.17 -3.75 3.57; Si(s) -0.22 0.14 0.05; Si(s) -2.17 -2.30 -0.02; Ni(s) -3.83 -0.62 0.09; Ni(s) -4.32 -3.21 -0.07"}, "run_times": ["a search for a fragment's poses with the learned potential PET-MAD (98 atoms): 585 s on 16 vCPUs (AMD EPYC).", "relaxations with a learned potential, and not DFT (98 atoms): 27 s on one shared H100.", "rev-vdW-DF2 relaxation of a slab, 6 runs (80 to 98 atoms): 40 to 316 s each on 16 vCPUs (AMD EPYC, Intel Xeon).", "rev-vdW-DF2 single point on a slab, with a search for lower electronic states, 4 runs (80 to 98 atoms): 38 to 545 s each on 16 vCPUs (AMD EPYC, Intel Xeon).", "r²SCAN+rVV10 single point on a slab, with a search for lower electronic states, 2 runs (80 to 98 atoms): 460 to 477 s each on 16 vCPUs (Intel Xeon).", "optB88-vdW single point on a slab, with a search for lower electronic states, 2 runs (80 to 98 atoms): 35 to 64 s each on 16 vCPUs (AMD EPYC).", "RPBE single point on a slab, with a search for lower electronic states, 2 runs (80 to 98 atoms): 28 to 66 s each on 16 vCPUs (AMD EPYC).", "rev-vdW-DF2 force constants of an adsorbate by finite differences in the DFT code, 3 runs (98 atoms): 514 to 1,265 s each on 16 vCPUs (AMD EPYC, Intel Xeon)."]}